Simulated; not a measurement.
{"material": "Au(111) on MoSi-ended Mo₃Si(001) (A15 structure)", "family": "metal films on silicides and a germanide", "design": {"metal": "Au(111)", "substrate": "Mo3Si(001):MoSi"}, "interface": "Au(111) on MoSi-ended Mo₃Si(001) (A15 structure)", "metal_structure": "fcc", "model": "A clean film on a clean face, at 0 K. It is strained to a common cell with at least six of its atoms to a layer, and never to a smaller one or a multiple of that, even where the two lattices match, so it usually meets the face at many different sites. The work of adhesion is the work to part them, or twice the metal's surface energy if that is less. The contact angle follows from it by the Young–Dupré equation.", "method": "r²SCAN+rVV10 with PAW at 450 eV, in the DFT code. The learned potential PET-MAD searched for the face's reconstruction and the film's placing, and DFT relaxed the lowest that it found, with the ceramic's lower half held and the film's outer layers rigid. There is no dipole correction. Each material's crystal and surface energy, and an insulator's band edges, were calculated once beforehand, and aren't among this design's timed runs.", "check_against_measurements": {"summary": "No measurement of wetting was found for these crystals, so the values are unchecked. On insulating oxides and halides, the same method's changes were 0.73 J/m² off, against 0.84 for predicting none.", "properties": {}}, "warnings": ["This face's ending names its highest atoms, or an ionic crystal's highest cation, which needn't make up its whole outer plane."], "work_of_adhesion_J_per_m2": 2.45, "work_to_part_J_per_m2": 2.91, "work_to_part_before_sides_relax_J_per_m2": 3.14, "work_to_part_by_PET_MAD_J_per_m2": 2.36, "given_back_as_sides_relax_J_per_m2": {"film": 0.14, "ceramic": 0.1}, "contact_angle_degrees": 0, "metal_surface_energy_J_per_m2": 1.22, "ceramic_surface_energy_mean_of_both_faces_J_per_m2": 3.13, "first_layer_above_highest_ceramic_atom_angstrom": 2.29, "first_layer_to_nearest_ceramic_atom": {"Au–Mo": {"least_angstrom": 2.79, "mean_angstrom": 2.95, "film_atoms": 10, "film_atoms_near_the_least": 9, "near_means_within_angstrom": 0.35}, "Au–Si": {"least_angstrom": 2.44, "mean_angstrom": 3.18, "film_atoms": 10, "film_atoms_near_the_least": 3, "near_means_within_angstrom": 0.35}}, "in_the_top_angstrom_of_a_cell_of_the_bare_face": "1 Si and 2 Mo", "area_angstrom2": 71.3, "film_principal_strains": [0.0087, -0.0294], "angle_as_laid_between_film_shortest_in_plane_bond_and_face_shortest_repeat_degrees": 0.0, "k_mesh": [5, 2, 1], "crystals": ["Mo₃Si is indexed in Pm-3n, with a = 4.874 Å, as DFT relaxed it. It started from the Crystallography Open Database's entry 1539541, which PET-MAD relaxed first."], "structure_relaxed_by_PET_MAD": {"cell_angstrom": [[4.874, 0.0, 0.0], [0.0, 14.622, 0.0], [0.0, 0.0, 28.991]], "elements": ["Mo", "Mo", "Mo", "Mo", "Mo", "Mo", "Si", "Si", "Si", "Mo", "Mo", "Mo", "Mo", "Mo", "Mo", "Mo", "Mo", "Mo", "Si", "Si", "Si", "Mo", "Mo", "Mo", "Mo", "Mo", "Mo", "Mo", "Mo", "Mo", "Si", "Si", "Si", "Mo", "Mo", "Mo", "Mo", "Mo", "Mo", "Mo", "Mo", "Mo", "Si", "Si", "Si", "Mo", "Mo", "Mo", "Au", "Au", "Au", "Au", "Au", "Au", "Au", "Au", "Au", "Au", "Au", "Au", "Au", "Au", "Au", "Au", "Au", "Au", "Au", "Au", "Au", "Au", "Au", "Au", "Au", "Au", "Au", "Au", "Au", "Au", "Au", "Au", "Au", "Au", "Au", "Au", "Au", "Au", "Au", "Au"], "positions_angstrom": [[1.212, -0.002, 13.808], [1.236, 4.875, 13.807], [1.236, 9.747, 13.807], [3.656, 14.621, 13.816], [3.634, 4.878, 13.805], [3.635, 9.743, 13.805], [2.435, 12.174, 13.809], [2.434, 2.451, 13.81], [2.432, 7.311, 13.735], [4.872, 12.188, 12.792], [4.872, 2.435, 12.793], [4.872, 7.312, 12.827], [2.438, 10.965, 11.411], [2.438, 1.217, 11.444], [2.437, 6.084, 11.411], [2.437, 13.404, 11.444], [2.437, 3.655, 11.411], [2.436, 8.535, 11.41], [4.874, 0.001, 11.452], [4.875, 4.876, 11.455], [4.875, 9.747, 11.455], [0.002, 12.183, 10.322], [0.002, 2.437, 10.322], [0.001, 7.31, 10.336], [1.218, 0.0, 9.016], [1.218, 4.874, 9.016], [1.218, 9.748, 9.016], [3.656, 0.0, 9.016], [3.656, 4.874, 9.016], [3.656, 9.748, 9.016], [2.437, 12.185, 9.016], [2.437, 2.437, 9.016], [2.437, 7.311, 9.016], [4.874, 12.185, 7.788], [4.874, 2.437, 7.788], [4.874, 7.311, 7.788], [2.437, 10.961, 6.641], [2.437, 1.213, 6.641], [2.437, 6.087, 6.641], [2.437, 13.409, 6.641], [2.437, 3.661, 6.641], [2.437, 8.535, 6.641], [4.874, 14.622, 6.46], [4.874, 4.874, 6.46], [4.874, 9.748, 6.46], [0.002, 12.185, 5.5], [0.002, 2.436, 5.5], [0.002, 7.31, 5.5], [7.316, 1.458, 16.142], [4.881, 0.002, 16.343], [7.32, 4.364, 16.316], [4.879, 2.907, 15.618], [7.317, 7.314, 16.196], [4.88, 5.86, 16.162], [7.321, 10.263, 16.314], [4.881, 8.768, 16.166], [7.315, 13.169, 16.145], [4.879, 11.716, 15.617], [4.06, 1.494, 18.621], [6.512, 0.002, 18.686], [4.081, 4.362, 18.645], [6.485, 2.904, 18.589], [4.068, 7.313, 18.628], [6.498, 5.852, 18.672], [4.08, 10.264, 18.645], [6.499, 8.774, 18.672], [4.06, 13.131, 18.622], [6.485, 11.721, 18.587], [5.706, 1.461, 21.123], [3.269, -0.001, 21.123], [5.706, 4.386, 21.123], [3.269, 2.924, 21.123], [5.706, 7.31, 21.123], [3.269, 5.848, 21.123], [5.706, 10.235, 21.123], [3.269, 8.772, 21.123], [5.706, 13.159, 21.123], [3.269, 11.697, 21.123], [7.331, 1.461, 23.491], [4.894, -0.001, 23.491], [7.331, 4.386, 23.491], [4.894, 2.924, 23.491], [7.331, 7.31, 23.491], [4.894, 5.848, 23.491], [7.331, 10.235, 23.491], [4.894, 8.772, 23.491], [7.331, 13.159, 23.491], [4.894, 11.697, 23.491]]}, "structure_relaxed_by_DFT": {"cell_angstrom": [[4.874, 0.0, 0.0], [0.0, 14.622, 0.0], [0.0, 0.0, 28.991]], "elements": ["Mo", "Mo", "Mo", "Mo", "Mo", "Mo", "Si", "Si", "Si", "Mo", "Mo", "Mo", "Mo", "Mo", "Mo", "Mo", "Mo", "Mo", "Si", "Si", "Si", "Mo", "Mo", "Mo", "Mo", "Mo", "Mo", "Mo", "Mo", "Mo", "Si", "Si", "Si", "Mo", "Mo", "Mo", "Mo", "Mo", "Mo", "Mo", "Mo", "Mo", "Si", "Si", "Si", "Mo", "Mo", "Mo", "Au", "Au", "Au", "Au", "Au", "Au", "Au", "Au", "Au", "Au", "Au", "Au", "Au", "Au", "Au", "Au", "Au", "Au", "Au", "Au", "Au", "Au", "Au", "Au", "Au", "Au", "Au", "Au", "Au", "Au", "Au", "Au", "Au", "Au", "Au", "Au", "Au", "Au", "Au", "Au"], "positions_angstrom": [[1.212, -0.001, 13.782], [1.23, 4.87, 13.795], [1.23, 9.751, 13.795], [3.657, 14.621, 13.787], [3.638, 4.872, 13.793], [3.638, 9.749, 13.793], [2.435, 12.184, 13.771], [2.434, 2.437, 13.771], [2.434, 7.311, 13.712], [4.872, 12.173, 12.801], [4.872, 2.448, 12.801], [4.872, 7.31, 12.837], [2.436, 10.969, 11.41], [2.435, 1.217, 11.421], [2.435, 6.086, 11.409], [2.436, 13.404, 11.421], [2.436, 3.652, 11.41], [2.435, 8.535, 11.409], [4.872, -0.0, 11.443], [4.873, 4.88, 11.436], [4.873, 9.742, 11.436], [-0.001, 12.182, 10.327], [-0.001, 2.439, 10.327], [-0.001, 7.311, 10.344], [1.218, 0.0, 9.016], [1.218, 4.874, 9.016], [1.218, 9.748, 9.016], [3.656, 0.0, 9.016], [3.656, 4.874, 9.016], [3.656, 9.748, 9.016], [2.437, 12.185, 9.016], [2.437, 2.437, 9.016], [2.437, 7.311, 9.016], [4.874, 12.185, 7.788], [4.874, 2.437, 7.788], [4.874, 7.311, 7.788], [2.437, 10.961, 6.641], [2.437, 1.213, 6.641], [2.437, 6.087, 6.641], [2.437, 13.409, 6.641], [2.437, 3.661, 6.641], [2.437, 8.535, 6.641], [4.874, 14.622, 6.46], [4.874, 4.874, 6.46], [4.874, 9.748, 6.46], [0.002, 12.185, 5.5], [0.002, 2.436, 5.5], [0.002, 7.31, 5.5], [7.314, 1.474, 16.077], [4.882, -0.0, 16.303], [7.318, 4.387, 16.287], [4.875, 2.931, 15.671], [7.305, 7.311, 16.15], [4.875, 5.871, 16.15], [7.318, 10.234, 16.286], [4.875, 8.75, 16.151], [7.314, 13.147, 16.078], [4.875, 11.69, 15.669], [4.042, 1.495, 18.546], [6.51, -0.001, 18.593], [4.075, 4.359, 18.581], [6.469, 2.888, 18.513], [4.061, 7.31, 18.565], [6.494, 5.851, 18.61], [4.075, 10.262, 18.581], [6.494, 8.77, 18.61], [4.042, 13.126, 18.546], [6.469, 11.732, 18.513], [5.709, 1.463, 20.973], [3.272, 0.0, 20.973], [5.709, 4.387, 20.973], [3.272, 2.925, 20.973], [5.709, 7.312, 20.973], [3.272, 5.849, 20.973], [5.709, 10.236, 20.973], [3.272, 8.774, 20.973], [5.709, 13.16, 20.973], [3.272, 11.698, 20.973], [7.333, 1.463, 23.341], [4.896, 0.0, 23.341], [7.333, 4.387, 23.341], [4.896, 2.925, 23.341], [7.333, 7.312, 23.341], [4.896, 5.849, 23.341], [7.333, 10.236, 23.341], [4.896, 8.774, 23.341], [7.333, 13.16, 23.341], [4.896, 11.698, 23.341]]}, "work_of_adhesion_is_capped": "The calculated work to part is larger than the metal's own work of cohesion, so the work of adhesion is the latter. The work to part is the interface's, and a margin of under about 0.1 J/m² doesn't settle which would break first.", "run_times": ["search of a film's placings with PET-MAD (88 atoms): 49 s on 16 vCPUs (AMD EPYC).", "r²SCAN+rVV10 relaxation of a slab, 5 runs (40 to 88 atoms): 72 to 231 s each on 16 vCPUs (AMD EPYC, Intel Xeon)."]}